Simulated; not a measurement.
{"formula": "Ag5AsS5", "space_group": "C2/m", "property": "band gap", "method": {"name": "HSE06, without phonons or spin–orbit coupling", "program": "dft", "known_error": "In our tests HSE06 closed several narrow gaps, of up to 0.3 eV, and an optical one of 0.75 eV. A zero can also be false where the real crystal has a lower symmetry."}, "notes": ["The calculation keeps the crystal's symmetry, so it could miss a gap that needs orbitals or charges to order, or atoms to pair."], "structure": {"cell": {"a": 11.963, "b": 5.081, "c": 7.331, "beta": 107.88}, "sites": [["Ag", "2a", 0, 0, 0], ["Ag", "4i", 0.3387, 0, 0.6791], ["Ag", "4i", 0.3471, 0, 0.1526], ["As", "2c", 0, 0, 0.5], ["S", "2d", 0, 0.5, 0.5], ["S", "4i", 0.1475, 0, 0.3168], ["S", "4i", 0.1649, 0, 0.8255]], "relaxed_in": "r²SCAN", "starting_structure": "a calculated one from the Alexandria database"}, "values": {"band_gap_eV": 0.0}, "ground_state": {"method": "r²SCAN", "program": "dft", "energy_above_hull_meV_per_atom": 96, "band_gap_eV": 0.0, "magnetic_order": "none"}, "run_times": {"this_property": ["HSE06 single point with band energies (11 atoms, 72 k-points, bands at 7 k-points): 36 s on 16 vCPUs (AMD EPYC).", "HSE06 single point (11 atoms, 72 k-points): 29 s on 16 vCPUs (AMD EPYC).", "Together these used 17 vCPU-minutes."]}}